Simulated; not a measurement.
{"material": "amorphous W₅₇Cu₄₃", "family": "amorphous metals", "design": {"base": "W", "second": "Cu", "second_percent": 43, "third": null, "third_percent": 0, "fourth": null, "fourth_percent": 0}, "nominal_atomic_percent": {"Cu": 43.0, "W": 57.0}, "method": "One cell of this glass, which learned potentials quenched from the melt and DFT then relaxed. One cell's values scatter about the glass's. So fast a quench leaves more disorder than a real glass has, and the composition may really crystallise or unmix. VASP then calculated the cells in r²SCAN at one k-point, without spin. A cell counts as relaxed if no force is over 0.15 eV/Å. For the moduli, our DFT code relaxed the atoms of this cell further, to a tolerance of 0.01 eV/Å, in r²SCAN at one k-point, at VASP's volume and with spin treated as in VASP. No atom moved by more than 0.11 Å. Our DFT code then relaxed the atoms again under each of six strains, at ±1%. A cell gives no moduli if an atom then moves by over 0.15 Å. One k-point is coarse for a metal, so a finer mesh could move the moduli either way. The moduli are Voigt's averages, an upper bound. Neighbours are counted within the mean of their solid-angle shells, and their means are over the atoms. The mean bond length averages each kind of bond's median. The formation energy is from the elements' crystals and molecules, whose runs had their own cutoff and k-meshes, with no correction.", "check_against_measurements": {"summary": "Against measurements on amorphous metals, this method's mean error, and its root-mean-square error in a change, were: density 3% high and 9% (31 cases); Young's modulus 9% low and 17% (58 cases, and 2 with no value). Over amorphous materials of all sorts, they were 1% high and 2% for 50 bond lengths, and 1% high and 13% for 53 coordination numbers. No formation energy or thermal conductivity was compared. Magnetisations were compared almost only for alloys rich in Fe, Co and Ni. The spins start parallel, so a dilute alloy can keep a moment here and really be no ferromagnet, as Co₄₅Y₅₅ did, with 0.12 T. Moduli for which DFT relaxed the atoms under strain, as here, weren't compared with measurements. In those that were, a learned potential proposed how the atoms shift, which relaxes them less fully, and so gives stiffer values. So this record's method is probably further below measured moduli, on average, than that comparison shows.", "properties": {"density": {"bar": "missed, with an error in a change of 9%, against a bar of 5.5% and 80% for predicting no change", "least_change_taken_as_resolved": "10%"}, "Young's modulus": {"bar": "unchecked", "least_change_taken_as_resolved": "22%"}}}, "caution": "Some of these results are doubtful; see the notes after them.", "atoms_in_the_cell": {"Cu": 44, "W": 58}, "density_g_per_cm3": 15.21, "youngs_modulus_gpa": 156.485, "mean_coordination": 12.451, "mean_bond_length_angstrom": 2.75, "formation_energy_ev_per_atom": 0.398, "bulk_modulus_gpa": 220.303, "shear_modulus_gpa": 56.631, "failures": [], "structure_from_the_learned_potential": {"cubic_cell_side_angstrom": 11.355, "positions_angstrom": {"Cu": [[7.78, 6.159, 6.242], [9.357, 2.513, 2.178], [0.63, 1.148, 4.746], [7.809, 7.67, 10.338], [6.251, 10.391, 7.413], [7.806, 0.868, 2.653], [9.254, 0.095, 0.598], [8.772, 6.351, 8.439], [5.765, 11.083, 2.512], [8.081, 5.305, 10.661], [4.856, 0.907, 6.661], [5.465, 6.32, 6.739], [3.47, 5.268, 7.549], [4.741, 2.864, 5.083], [9.647, 8.704, 9.006], [1.964, 9.411, 8.246], [4.628, 9.621, 1.097], [3.696, 10.033, 6.687], [6.994, 2.99, 3.781], [3.151, 0.511, 4.941], [6.52, 4.248, 5.789], [6.651, 8.281, 5.772], [8.81, 3.499, 6.311], [10.542, 0.444, 2.714], [1.651, 0.23, 6.9], [11.191, 9.654, 7.302], [1.774, 9.735, 5.269], [6.928, 0.467, 0.306], [0.608, 8.709, 10.096], [9.091, 8.304, 6.682], [4.41, 7.946, 4.992], [4.295, 1.541, 3.086], [3.68, 9.774, 3.413], [7.019, 8.15, 8.151], [7.172, 1.779, 6.578], [10.71, 0.616, 6.886], [3.0, 0.17, 1.572], [4.149, 7.85, 11.002], [6.175, 0.995, 4.557], [1.407, 10.875, 3.208], [2.296, 9.088, 1.607], [5.284, 10.253, 5.025], [8.799, 10.676, 7.348], [6.032, 2.213, 1.594]], "W": [[5.412, 5.925, 9.479], [1.047, 4.797, 8.218], [4.88, 4.367, 2.558], [7.811, 10.443, 5.023], [9.886, 8.92, 0.212], [2.073, 7.484, 3.768], [8.792, 6.948, 1.606], [0.072, 7.141, 7.917], [3.26, 3.532, 9.554], [8.076, 10.607, 9.754], [3.388, 2.877, 1.066], [3.844, 5.396, 4.793], [7.492, 4.396, 1.641], [9.21, 1.388, 4.803], [8.826, 7.689, 4.216], [9.118, 1.742, 8.545], [11.32, 2.999, 6.463], [2.389, 3.022, 4.046], [6.162, 6.513, 0.82], [6.466, 6.134, 3.797], [8.752, 4.811, 3.915], [3.376, 0.509, 8.753], [10.305, 4.595, 1.066], [4.085, 7.115, 2.304], [0.541, 10.739, 0.647], [0.768, 2.102, 8.709], [10.988, 6.175, 3.284], [5.546, 9.832, 9.938], [6.373, 1.259, 9.059], [0.915, 2.2, 1.912], [6.31, 8.568, 3.058], [2.83, 10.024, 10.55], [7.187, 9.365, 0.723], [11.026, 3.541, 3.905], [1.065, 6.982, 0.846], [8.197, 2.618, 10.94], [0.005, 7.867, 5.354], [11.188, 8.798, 2.653], [1.139, 4.215, 10.971], [7.428, 3.989, 8.441], [4.345, 8.159, 8.296], [5.757, 3.705, 10.83], [10.206, 5.609, 6.126], [3.598, 5.455, 0.205], [2.663, 2.763, 6.745], [10.676, 2.034, 11.123], [10.018, 4.087, 9.25], [2.313, 6.725, 9.564], [4.623, 0.89, 11.008], [1.921, 1.354, 10.839], [2.453, 7.401, 6.627], [5.107, 3.286, 7.773], [8.773, 9.862, 2.708], [10.917, 11.132, 9.553], [1.358, 5.265, 5.475], [10.369, 10.316, 4.928], [10.605, 6.441, 10.426], [1.877, 4.974, 2.407]]}}, "structure_relaxed_by_dft": {"cubic_cell_side_angstrom": 11.369, "positions_angstrom": {"Cu": [[7.806, 6.191, 6.229], [9.392, 2.596, 2.286], [0.54, 1.196, 4.578], [7.755, 7.532, 10.274], [6.345, 10.468, 7.287], [7.851, 0.893, 2.464], [9.175, 0.024, 0.396], [8.762, 6.235, 8.431], [5.819, 11.081, 2.535], [8.154, 5.26, 10.694], [4.849, 1.055, 6.538], [5.536, 6.083, 6.611], [3.469, 5.347, 7.517], [4.881, 3.15, 5.082], [9.663, 8.629, 8.963], [2.01, 9.663, 8.279], [4.568, 9.732, 1.059], [3.879, 10.153, 6.889], [6.991, 3.005, 3.703], [3.091, 0.546, 4.885], [6.986, 3.975, 5.925], [6.589, 8.249, 5.73], [9.124, 3.095, 6.622], [10.48, 0.407, 2.584], [1.528, 0.367, 6.783], [11.241, 9.748, 7.272], [1.93, 9.746, 5.42], [6.852, 0.419, 0.196], [0.679, 8.635, 10.076], [9.066, 8.32, 6.63], [4.316, 8.086, 5.094], [4.397, 1.629, 3.169], [3.671, 9.776, 3.358], [7.088, 8.248, 8.125], [7.373, 1.448, 6.794], [10.515, 0.796, 6.915], [2.9, 0.263, 1.796], [4.354, 7.938, 10.889], [6.293, 1.059, 4.63], [1.312, 10.736, 3.305], [2.245, 9.069, 1.563], [5.26, 10.332, 4.958], [8.857, 10.591, 7.332], [6.053, 2.218, 1.577]], "W": [[5.458, 5.832, 9.454], [1.068, 4.812, 8.282], [4.879, 4.417, 2.546], [7.802, 10.403, 4.954], [9.829, 8.88, 0.093], [2.014, 7.587, 3.774], [8.772, 6.951, 1.542], [11.357, 7.088, 7.882], [3.305, 3.591, 9.602], [7.947, 10.401, 9.68], [3.382, 2.92, 1.13], [3.761, 5.547, 4.757], [7.532, 4.432, 1.678], [9.125, 1.315, 4.689], [8.872, 7.627, 4.204], [9.057, 1.462, 8.971], [0.228, 2.998, 6.393], [2.42, 3.075, 4.105], [6.172, 6.467, 0.8], [6.5, 6.08, 3.828], [8.762, 4.789, 3.989], [3.3, 0.787, 8.624], [10.339, 4.617, 1.111], [4.092, 7.157, 2.365], [0.507, 10.707, 0.637], [0.763, 2.094, 8.73], [10.993, 6.239, 3.306], [5.274, 10.126, 9.754], [5.994, 1.246, 9.06], [0.881, 2.262, 1.958], [6.332, 8.502, 2.944], [2.756, 10.179, 10.631], [7.064, 9.28, 0.566], [11.089, 3.627, 3.929], [1.008, 6.935, 0.888], [8.17, 2.651, 11.131], [11.357, 7.969, 5.387], [11.087, 8.838, 2.606], [1.18, 4.199, 11.016], [7.535, 3.784, 8.594], [4.465, 7.952, 8.177], [5.737, 3.729, 10.915], [10.189, 5.501, 6.162], [3.6, 5.527, 0.241], [2.789, 2.898, 6.764], [10.691, 1.978, 11.245], [10.088, 3.98, 9.372], [2.426, 6.685, 9.563], [4.498, 0.923, 11.231], [1.903, 1.395, 10.918], [2.362, 7.551, 6.783], [5.188, 3.409, 7.782], [8.671, 9.826, 2.604], [11.008, 11.07, 9.572], [1.349, 5.426, 5.523], [10.386, 10.374, 4.854], [10.67, 6.375, 10.401], [1.872, 5.028, 2.476]]}}, "notes_on_the_results": {"known_limit": "A later test found that the cells of amorphous W₅₇Cu₄₃ have partly unmixed. On average, W is 74% of the atoms in a cell's richer half and 42% in the other, where a random mix would give about 65% and 49%. The means over the cells may therefore depend on their size, and needn't be a uniform film's."}, "run_times": ["tight r²SCAN relaxation in our DFT code, 6 runs (98 to 102 atoms): 41 to 365 s each on 16 vCPUs (AMD EPYC).", "r²SCAN relaxations in our DFT code at a strain of each sign, 17 runs (98 to 102 atoms): 66 to 178 s each on 16 vCPUs (AMD EPYC)."]}